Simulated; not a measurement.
{"formula": "ScVB3", "space_group": "Cmcm", "property": "orbital make-up of the electronic states", "method": {"name": "r²SCAN, with Löwdin's projections of the states", "program": "our DFT code", "known_error": "In our tests on 61 crystals, our DFT code and VASP agreed within 0.05 eV on a centre and 1 point on a share nine times in ten, but another choice of orbitals often changes a share by 10 to 60% of itself, and typically moves a centre by 0.1 eV, or by 0.3 for an early metal's d and 0.7 for a metal's p."}, "notes": ["Our DFT code projects the states on free atoms' orbitals, made orthogonal by Löwdin's method, and our own script averages over energy, so counts and shares are approximate.", "A shell's centre is the mean energy of the middle 80% of its filled states, over all its element's atoms, and its marks are the means around their 10% and 90% points. Its count includes its share of the bonds, so a formally empty shell has one too.", "Energies are from the Fermi level, and states are counted down to −17 eV. A shell may have gaps between its marks, so its centre is a mean and needn't be a level. Weight in a distant band can pull a mark far out, and the centre too.", "Densities of states are of both spins, and are converged to about 5%, except beside narrow peaks and in dips. Those at the Fermi level are averaged over about 0.1 eV, so beside a steep edge they take in its tail.", "The rest of the states lies in shells that aren't named, such as most elements' outer s, or in no orbital, as between the atoms. Most metals' empty p shells aren't projected on, so their neighbours' counts and shares take in part of that weight.", "The d shell of Sc is wide enough to take in part of the neighbours' states, so its weight in the filled states and at the Fermi level can be too high."], "structure": {"cell": {"a": 3.307, "b": 18.938, "c": 3.053}, "sites": [["Sc", "4c", 0, 0.0736, 0.25], ["V", "4c", 0, 0.7933, 0.25], ["B", "4c", 0, 0.3784, 0.25], ["B", "4c", 0, 0.4766, 0.25], ["B", "4c", 0, 0.6722, 0.25]], "relaxed_in": "r²SCAN", "starting_structure": "a calculated one from the Alexandria database"}, "values": {"filled_shells": {"Sc 3d": {"electrons_per_atom": 1.9, "centre_eV": -2.91, "lower_mark_eV": -8.5, "upper_mark_eV": -0.4}, "V 3d": {"electrons_per_atom": 3.8, "centre_eV": -2.02, "lower_mark_eV": -5.0, "upper_mark_eV": -0.4}, "B 2p": {"electrons_per_atom": 2.6, "centre_eV": -3.85, "lower_mark_eV": -8.3, "upper_mark_eV": -1.5}}, "states_at_the_fermi_level_per_eV_per_atom": 0.38, "mean_states_per_eV_per_atom_in_ranges_from_the_fermi_level": {"−1.5 to 0 eV": 0.37, "−0.3 to 0 eV": 0.37, "0 to 0.3 eV": 0.36, "0 to 1.5 eV": 0.37}, "shares_at_the_fermi_level_percent": {"V 3d": 54, "Sc 3d": 28, "B 2p": 15, "the rest": 3}, "states_at_the_fermi_level_per_eV_per_atom_of_its_element": {"Sc 3d": 0.53, "V 3d": 1.02, "B 2p": 0.096}}, "ground_state": {"method": "r²SCAN", "program": "our DFT code", "energy_above_hull_meV_per_atom": 102, "magnetic_order": "none"}, "notes_on_the_results": {"notes": ["Within 1.5 eV of the Fermi level the density of states, per eV and atom and averaged over about 0.1 eV, is highest (0.84) at the upper end of that range. Within 1.5 eV of the Fermi level it is lowest (0.22) at +0.60 eV."]}, "run_times": {"this_property": ["Our DFT code, r²SCAN single point with density of states (10 atoms, 1,452 k-points, 8,400-point k-mesh for the density of states): 27 s on 16 vCPUs (AMD EPYC)."]}}